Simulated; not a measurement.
{"formula": "HfCuZn", "space_group": "Immm", "property": "optical response and colour of a metal", "method": {"name": "r²SCAN", "program": "dft", "known_error": "In our tests on 21 metals, its reflectance near 633 nm missed the measured one by 4 percentage points in the median, but by 19 to 28 in copper, TiN and AuAl₂, and in an earlier test by 38 in VN."}, "notes": ["The spectrum is that of independent particles, without local fields or spin–orbit coupling. The free electrons' damping isn't calculated, but taken as 0.1 eV. The transitions between bands are smeared by 0.1 eV, and their lifetimes, which would smooth peaks and dips, are left out.", "A reflectance is a flat surface's at normal incidence, and the colour is that of its mirror reflection in daylight. They and ε are means over polarisations. The film is free-standing and has that mean ε, and the sunlight is AM1.5G. The sphere is far smaller than the wavelength, and a value for a range is a mean over photon energy. The dip is the lowest clear local minimum from 390 to 750 nm, and its place is only rough.", "r²SCAN puts the filled d bands of Cu too high, so any transitions from them begin too low, in a true metal by some tenths of an eV.", "The lowest plasmon is taken as the first energy at which ε₁ rises through zero with an ε₂ under 2, or under 5 if that zero is sharp. The strongest peak of energy loss can lie far higher. Over 8 eV ε₁ often grazes zero, so the plasmon can be many eV wide, and another zero could have counted. Its energy hasn't been tested against measurement."], "structure": {"cell": {"a": 4.275, "b": 5.901, "c": 7.439}, "sites": [["Hf", "4g", 0, 0.2533, 0], ["Cu", "4i", 0, 0, 0.3339], ["Zn", "4j", 0.5, 0, 0.168]], "relaxed_in": "r²SCAN", "starting_structure": "a calculated one from the Alexandria database"}, "values": {"unscreened_plasma_energy_of_free_electrons_eV": 5.4, "least_unscreened_plasma_energy_over_polarisations_eV": 4.29, "polarisation_of_plasmon_and_onset": "along b", "lowest_plasmon_eV": 15.28, "interband_onset_eV": null, "reflectance_percent": {"450 nm": 48, "550 nm": 59, "633 nm": 61, "650 nm": 60}, "permittivity_at_633_nm": {"ε1": -6.6, "ε2": 24}, "dip_in_reflectance": {"wavelength_nm": 420, "reflectance_percent": 43}, "interband_ε2": {"0.5 eV": 28, "0.75 eV": 20, "1 eV": 23, "1.25 eV": 24, "1.5 eV": 22, "2 eV": 22, "3 eV": 9.3, "5 eV": 8.2}, "plasmonic_quality_−ε1/ε2_at_633_nm": 0.28, "colour_CIELAB": {"L*": 81, "a*": -1, "b*": 10, "C*": 10}, "sunlight_absorbed_by_an_opaque_piece_percent": 41, "daylight_through_a_10_nm_film_percent": 26, "width_of_hyperbolic_range_eV": 0.0, "absorption_of_a_small_sphere_in_water_um2_per_um3": {"400 to 700 nm": 17, "700 to 1350 nm": 5.9}, "mean_interband_ε2_from_800_to_2500_nm": 23}, "ground_state": {"method": "r²SCAN", "program": "dft", "energy_above_hull_meV_per_atom": 68, "magnetic_order": "none"}, "notes_on_the_results": {"notes": ["The free electrons' plasma energy is 5.40 eV (4.3 along a, 7.0 along b and 4.4 along c). The plasmon is given for light polarised along b, where the crystal conducts best. With the transitions between bands, the lowest plasmon lies at 15.28 eV, where that polarisation's ε₁ rises through zero and ε₂, with the free electrons' part, is 0.65.", "Up to 8 eV, the mean ε₂ of the transitions between bands has local peaks of 11 at 3.3 eV, 8.4 at 5.2 eV and 9.4 at 7.0 eV. For light polarised along b, the ε₂ of the transitions between bands is already over 1 at 0.3 eV, the lowest energy that is looked at, so no onset is given. A clear window, in which it stays under 1 just above the plasmon, is looked for only where the plasmon lies under 5 eV.", "At 633 nm, by axis, ε is 1.2 + 20i along a, −23 + 28i along b and 1.5 + 22i along c. Depending on the polarisation, it reflects 53% along a, 75% along b and 54% along c, a contrast of 22 points.", "Between 0.5 and 5 eV, a small sphere of it in water absorbs with its most prominent peak at 4.40 eV, where its cross-section for each volume is 61 μm² per μm³ and ε is −2.4 + 5.6i for the polarisation that absorbs most. The sphere's plasmon needs ε₁ near −3.5 and a small ε₂.", "From 2.65 eV to 3.85 eV, ε₁ is negative for one polarisation and positive for another, and that is the widest of several such stretches. But to count as hyperbolic it has to be larger in size than ε₂ in both, and no such range is 0.05 eV wide. Within that stretch it comes nearest at 3.04 eV, where ε is 4.5 + 9.3i along a, −5.7 + 10i along b and 5.0 + 10i along c.", "The remaining notes are on the crystal's structure and ground state.", "The crystal lies 68 meV per atom above another structure of this formula, one from Alexandria in space group P-62m."]}, "run_times": {"this_property": ["r²SCAN single point with independent-particle optics (6 atoms, 600 k-points, 98 bands, k·p interpolation between the k-points): 2.1 min on 4 vCPUs (Intel Xeon)."]}}